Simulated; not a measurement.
{"formula": "K2AuAsS4", "space_group": "P2_1/m", "property": "electronic permittivity and Born charges", "method": {"name": "HSE06 perturbation theory, with the ions held, on the structure from r²SCAN+rVV10", "program": "dft", "known_error": "In our tests of HSE06 on 19 crystals without moments, the electronic permittivity was typically 2% from the measured one, and at worst 35% too low."}, "notes": ["The indices and the reflectance, at normal incidence, hold well below the gap and above the vibrations, and the polarisability is by Clausius and Mossotti's relation. A single permittivity is a mean over directions, and the single index and the reflectance follow from the mean electronic permittivity. The principal indices are listed lowest first, and the birefringence is their spread.", "Tensors have x along a and y in the plane of a and b, and a Born tensor is that of the atom at its site's listed position, with a row for each direction of the field. An element's sites are numbered in the structure's order.", "The structure's stability wasn't tested in HSE06.", "The values leave out spin–orbit coupling."], "caution": "Some of these results are doubtful; see the notes after them.", "structure": {"cell": {"a": 6.48, "b": 6.84, "c": 9.457, "beta": 91.64}, "sites": [["K", "2e", 0.1971, 0.25, 0.5352], ["K", "2e", 0.5486, 0.25, 0.1622], ["Au", "2a", 0, 0, 0], ["As", "2e", 0.7183, 0.25, 0.7195], ["S", "2e", 0.4368, 0.25, 0.8319], ["S", "2e", 0.6894, 0.25, 0.4935], ["S", "4f", 0.0985, 0.0159, 0.2349]], "relaxed_in": "r²SCAN+rVV10", "starting_structure": "a calculated one from the Materials Project"}, "values": {"electronic_permittivity": 4.34, "refractive_index": 2.08, "principal_refractive_indices": [1.946, 2.133, 2.161], "birefringence": 0.214, "reflectance_below_the_gap": 0.123, "electronic_polarisability_Å3_per_formula_unit": 26.3, "electronic_permittivity_tensor": [[3.9, 0, 0.27], [0, 4.67, 0], [0.27, 0, 4.44]], "born_charges_e": [{"site": "K1", "mean": 1.22, "tensor": [[1.23, 0, 0.07], [0, 1.12, 0], [-0.07, 0, 1.32]]}, {"site": "K2", "mean": 1.32, "tensor": [[1.3, 0, -0.09], [0, 1.32, 0], [0.09, 0, 1.33]]}, {"site": "Au", "mean": 0.27, "tensor": [[-0.04, 0.12, 0.21], [0.17, 0.25, -0.26], [0.17, 0.04, 0.6]]}, {"site": "As", "mean": 2.78, "tensor": [[2.78, 0, -0.13], [0, 2.82, 0], [0.52, 0, 2.73]]}, {"site": "S1", "mean": -1.37, "tensor": [[-1.8, 0, 0.55], [0, -1.03, 0], [0.18, 0, -1.29]]}, {"site": "S2", "mean": -1.6, "tensor": [[-1.13, 0, -0.26], [0, -1.09, 0], [-0.33, 0, -2.6]]}, {"site": "S3", "mean": -1.3, "tensor": [[-1.17, 0.41, -0.18], [0.73, -1.7, 0.27], [-0.28, 0.16, -1.05]]}]}, "ground_state": {"method": "r²SCAN+rVV10", "program": "dft", "energy_above_hull_meV_per_atom": 0, "magnetic_order": "none"}, "notes_on_the_results": {"notes": ["Those differ slightly, which adds to the error of any difference between the runs, and can by itself fail a check.", "The field's first k-mesh was too coarse, so HSE06's response is from a finer one.", "Where the gap without exact exchange is narrow or closed, as it is here, HSE06's electronic permittivity can be far off.", "The remaining notes are on the crystal's structure and ground state.", "At its size, the gap in r²SCAN+rVV10 is typically 20 to 40% too narrow, by our tests, and can be under half the real one."]}, "run_times": {"this_property": ["HSE06 single point (16 atoms, 24 k-points): 29 s on 16 vCPUs (AMD EPYC).", "HSE06 DFPT permittivity and Born charges with their ground state (16 atoms, 24 k-points): 23 min on 32 vCPUs (AMD EPYC).", "r²SCAN DFPT permittivity and Born charges with their ground state (16 atoms, 24 k-points): 1.9 min on 16 vCPUs (AMD EPYC).", "r²SCAN DFPT permittivity and Born charges with their ground state (16 atoms, 60 k-points, further k-points of its own for the field's response): 99 s on 16 vCPUs (AMD EPYC).", "HSE06 DFPT permittivity and Born charges with their ground state (16 atoms, 72 k-points, further k-points of its own for the field's response): 5.9 min on 32 vCPUs (AMD EPYC).", "Together these used 17 vCPU-hours."]}}